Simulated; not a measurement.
{"formula": "As2S3", "space_group": "P2_1/c", "property": "relaxed structure and ground state", "method": {"name": "OFR2", "program": "VASP 6.6.1", "in_general": "The crystal is relaxed with density functional theory in VASP, a plane-wave PAW code, using OFR2, a meta-GGA functional that takes the density's Laplacian in place of the orbitals' kinetic energy, with spin. DFT starts from a learned potential's guess (PET-MAD or PET-OMat) where that lies near the starting structure, and from the starting structure too where the guess goes far. A few collinear magnetic orders are tried wherever a moment survives, and the relaxation keeps the starting symmetry unless such an order lowers it. All this is at 0 K, for perfectly ordered crystals, without zero-point energy, spin–orbit coupling, a Hubbard U or long-range dispersion forces. VASP gives the energies, forces and stresses, and our own optimiser moves the atoms and the cell, with the stress corrected for the finite cutoff. In our tests 14 of 17 magnets with up to four atoms gave a result, for 4 to 38 core-hours each, and most larger ones hadn't after three hours on 16 CPUs. Its stress missed its energy's slope by enough to move the volumes of elemental H, Mn and Fe by 4 to 5%, and its forces on Zr were noisy by up to 0.08 eV/Å. Two elements that it doesn't take here converged in it to energies that seem too low by over 0.1 eV per atom, and a compound could do the same.", "caveats": ["In our tests this functional took one or more elements, which it isn't run on, to energies that seem too low by over 0.1 eV per atom. A compound could do the same."]}, "values": {"volume_Å3_per_atom": 23.84, "density_g_per_cm3": 3.43, "formation_energy_eV_per_atom": -0.153, "band_gap_eV": 1.9, "least_direct_gap_eV": 2.13, "magnetic_order": "none"}, "structure": {"cell": {"a": 4.256, "b": 9.795, "c": 12.174, "beta": 109.99}, "sites": [["As", "4e", 0.1104, 0.3087, 0.235], ["As", "4e", 0.3879, 0.1776, 0.0147], ["S", "4e", 0.0507, 0.7103, 0.1212], ["S", "4e", 0.1757, 0.1049, 0.1547], ["S", "4e", 0.3806, 0.624, 0.9015]], "relaxed_in": "OFR2", "starting_structure": "a measured one from the Crystallography Open Database", "before_relaxation": {"space_group": "P2_1/c", "cell": {"a": 4.256, "b": 9.577, "c": 12.191, "beta": 109.75}, "sites": [["As", "4e", 0.098, 0.3083, 0.2353], ["As", "4e", 0.374, 0.1788, 0.0132], ["S", "4e", 0.0634, 0.7065, 0.1223], ["S", "4e", 0.1627, 0.1028, 0.1526], ["S", "4e", 0.3934, 0.6213, 0.9015]]}}, "measured": ["Measured at an unlisted temperature: a = 4.256 Å, b = 9.577 Å, c = 12.191 Å and β = 109.75° (Mullen and Nowacki, Zeitschrift für Kristallographie 136, 48, 1972; COD 9008211). The relaxed volume is 2.0% larger. In the measured cell, the relaxed fractional coordinates put every atom within 0.07 Å of its measured place."], "notes_on_the_results": {"notes": ["Relaxed As₂S₃: space group P2_1/c, 20 atoms in the primitive cell, 23.84 Å³ per atom, 3.43 g/cm³", "Neighbours: As1 has 3 S (2 at 2.28 and 1 at 2.30 Å) [AsS₃ trigonal pyramid]. As2 has 3 S (1 at 2.26, 1 at 2.30 and 1 at 2.31 Å) [AsS₃ trigonal pyramid]. S1 has 2 As at 2.30 and 2.31 Å (88° apart). S2 has 2 As at 2.28 and 2.30 Å (101° apart). S3 has 2 As at 2.26 and 2.28 Å (103° apart).", "The strongest bonds, judged by their lengths, form layers, and the shortest contact between those is S–S at 3.32 Å.", "DFT ends in this structure both from the starting structure and from a learned potential's guess.", "Formation energy: −0.153 eV per atom, from grey As (space group R-3m) and orthorhombic S₈ (space group Fddd).", "Magnetism: no moments survive from a start with parallel spins.", "Band gap (OFR2): 1.90 eV, indirect, from the zone-boundary point k = (0.5, 0, 0) to a point near k = (0.06, 0.26, −0.29). The least direct gap is 2.13 eV, at Γ. Here k is in the reciprocal axes of the conventional cell."]}, "run_times": {"this_calculation": ["VASP, OFR2 single point (20 atoms, 8 k-points, spin-polarised, light settings): 7.2 min on 4 vCPUs (AMD EPYC).", "VASP, OFR2 single point (20 atoms, 12 k-points, spin-polarised, light settings): 1.9 min on 16 vCPUs (AMD EPYC).", "The learned potential PET-OMat, finite-difference Hessian to precondition DFT's relaxation, 5 runs (20 atoms): 9 to 14 s each on 4 vCPUs, summing to 54 s.", "VASP, OFR2 relaxation, 5 runs (20 atoms): from 6.8 min (8 k-points, 4 steps) to 32 min (8 k-points, 10 steps) on 16 vCPUs, summing to 80 min.", "VASP, OFR2 single point with band energies (20 atoms, 20 k-points, bands at 147 k-points): 14 min on 16 vCPUs (AMD EPYC).", "Together these used 26 vCPU-hours."]}}